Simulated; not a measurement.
{"formula": "Ca3ZrZn4", "space_group": "P4/mmm", "property": "optical response and colour of a metal", "method": {"name": "r²SCAN", "program": "dft", "known_error": "In our tests on 21 metals, its reflectance near 633 nm missed the measured one by 4 percentage points in the median, but by 19 to 28 in copper, TiN and AuAl₂, and in an earlier test by 38 in VN."}, "notes": ["The spectrum is that of independent particles, without local fields or spin–orbit coupling. The free electrons' damping isn't calculated, but taken as 0.1 eV. The transitions between bands are smeared by 0.1 eV, and their lifetimes, which would smooth peaks and dips, are left out.", "A reflectance is a flat surface's at normal incidence, and the colour is that of its mirror reflection in daylight. They and ε are means over polarisations. The film is free-standing and has that mean ε, and the sunlight is AM1.5G. The sphere is far smaller than the wavelength, and a value for a range is a mean over photon energy. The dip is the lowest clear local minimum from 390 to 750 nm, and its place is only rough.", "The lowest plasmon is taken as the first energy at which ε₁ rises through zero with an ε₂ under 2, or under 5 if that zero is sharp. The strongest peak of energy loss can lie far higher. Over 8 eV ε₁ often grazes zero, so the plasmon can be many eV wide, and another zero could have counted. Its energy hasn't been tested against measurement."], "structure": {"cell": {"a": 3.531, "c": 14.403}, "sites": [["Ca", "1a", 0, 0, 0], ["Ca", "2g", 0, 0, 0.2601], ["Zr", "1b", 0, 0, 0.5], ["Zn", "2h", 0.5, 0.5, 0.1272], ["Zn", "2h", 0.5, 0.5, 0.3995]], "relaxed_in": "r²SCAN", "starting_structure": "a calculated one from the Alexandria database"}, "values": {"unscreened_plasma_energy_of_free_electrons_eV": 4.1, "least_unscreened_plasma_energy_over_polarisations_eV": 2.31, "polarisation_of_plasmon_and_onset": "across c", "lowest_plasmon_eV": 12.43, "interband_onset_eV": null, "reflectance_percent": {"450 nm": 48, "550 nm": 48, "633 nm": 55, "650 nm": 57}, "permittivity_at_633_nm": {"ε1": -4.6, "ε2": 10}, "dip_in_reflectance": {"wavelength_nm": 520, "reflectance_percent": 46}, "interband_ε2": {"0.5 eV": 50, "0.75 eV": 46, "1 eV": 36, "1.25 eV": 23, "1.5 eV": 14, "2 eV": 9.8, "3 eV": 9.5, "5 eV": 4.8}, "plasmonic_quality_−ε1/ε2_at_633_nm": 0.45, "colour_CIELAB": {"L*": 75, "a*": 4, "b*": 0, "C*": 4}, "sunlight_absorbed_by_an_opaque_piece_percent": 39, "daylight_through_a_10_nm_film_percent": 38, "width_of_hyperbolic_range_eV": 0.0, "absorption_of_a_small_sphere_in_water_um2_per_um3": {"400 to 700 nm": 25, "700 to 1350 nm": 6.6}, "mean_interband_ε2_from_800_to_2500_nm": 33}, "ground_state": {"method": "r²SCAN", "program": "dft", "energy_above_hull_meV_per_atom": 46, "magnetic_order": "none"}, "notes_on_the_results": {"notes": ["The free electrons' plasma energy is 4.10 eV (4.8 across c and 2.3 along c). The plasmon is given for light polarised across c, where the crystal conducts best. With the transitions between bands, the lowest plasmon lies at 12.43 eV, where that polarisation's ε₁ rises through zero and ε₂, with the free electrons' part, is 0.25.", "For light polarised across c, the ε₂ of the transitions between bands is already over 1 at 0.3 eV, the lowest energy that is looked at, so no onset is given. A clear window, in which it stays under 1 just above the plasmon, is looked for only where the plasmon lies under 5 eV.", "The absorption of a small sphere of it in water has no strong, clear peak between 0.5 and 5 eV, but rises to 101 μm² per μm³ by 5 eV. The sphere's plasmon needs ε₁ near −3.5 and a small ε₂.", "From 0.3 eV, the lowest energy that is looked at, to 0.83 eV, ε₁ is negative for one polarisation and positive for another, and that is the widest of several such stretches. But to count as hyperbolic it has to be larger in size than ε₂ in both, and no such range is 0.05 eV wide. Within that stretch it comes nearest at 0.52 eV, where ε is −86 + 57i across c and 35 + 62i along c."]}, "run_times": {"this_property": ["r²SCAN single point with independent-particle optics (8 atoms, 324 k-points, 162-point k-mesh for the optics, 119 bands, k·p interpolation between the k-points): 65 s on 4 vCPUs (AMD EPYC)."]}}